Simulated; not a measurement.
{"material": "amorphous SiO₂/largely crystalline HfO₂ with an oxide layer of 75% Nb and 25% Sc", "family": "dipole layers between amorphous silica and largely crystalline hafnia", "design": {"dopant": "Sc", "codopant": "Nb", "share": 75}, "added_cations_1e14_per_cm2": {"Nb": 5.44, "Sc": 1.81}, "method": "Learned potentials made this structure. NEP89 quenched the two films, and PET-MAD relaxed them, and then, with every mass set to 25 u, melted the middle of the stack at 5000 K, held it at 3200 K for 4.5 ps, cooled it to 1400 K in 9 ps and then to 100 K, and relaxed it. r²SCAN at 500 eV (PAW, Γ point, dipole correction) then relaxed it for up to 12 steps, towards 0.12 eV/Å. Atoms tagged 0 stayed where the potentials put them, and those tagged 2 moved as one body. The undoped stacks' and crystalline oxides' values were calculated beforehand in the DFT code, with the same PAW files. A threshold shift is the vacuum step of a blank, which is the same stack with a layer of HfO₂, less this stack's.", "check_against_measurements": "This method missed its check: for six elements, differences between mean shifts were 0.32 V off, where 0.25 was allowed and predicting no change gives 0.44. That supports a large change's direction, and not its size. The other quantities are unchecked. No measured shift was compared for Nb. Measured with Sc alone, in other stacks: −0.05 V for a whole film of its oxide, with fixed charge taken out (Adachi et al., ECS Transactions 11(4), 157, 2007).", "limits": "There is no silicon channel, gate metal or fixed charge, and the layer was put at the interface by hand. The potentials have no explicit long-range electrostatics. PET-MAD's energies favour large dipoles more than r²SCAN's do, so it probably exaggerates differences between layers. The slab's free faces can set its gap. The melt's height is fixed by an assumed volume for each oxide, which the added thickness mostly repeats.", "note": "This is one small glass. Its step scatters from glass to glass by 0.6 to 1.2 V, depending on the layer, so only the mean of many is a prediction. A state's shares are as the DFT code divides it among the atoms, and another division would give other shares.", "zero_of_the_shifts": "The blank only adds HfO₂ to HfO₂, which should shift nothing, yet its vacuum step lies 0.26 ± 0.05 V from that of the stack with no layer, for an unknown cause. So the zero of these shifts is unsure by about that much, and those from the blank were mostly more negative than the measured ones. This layer's mean shift is negative from the blank and positive from the stack with no layer, so the calculation doesn't show which way it moves a threshold.", "threshold_shift_of_all_cells_V": {"mean": -0.205, "standard_error": 0.066, "cells": 126, "mean_from_the_stack_with_no_layer": 0.056}, "r2SCAN": {"vacuum_step_hafnia_less_silica_eV": -0.767, "slab_gap_eV": 2.711, "highest_filled_state_shares": {"O": 0.96, "Si": 0.0, "Hf": 0.04, "Nb": 0.0, "Sc": 0.0}, "lowest_empty_state_shares": {"O": 0.33, "Si": 0.01, "Hf": 0.04, "Nb": 0.61, "Sc": 0.0}, "threshold_shift_V": -0.499, "largest_force_left_eV_per_angstrom": 0.081, "dopants": {"Nb": {"effective_coordination_number": 4.77, "oxygen_bond_angstrom": 1.925, "share_of_its_oxygens_on_Si": 0.19, "share_of_its_oxygens_on_Hf": 0.67}, "Sc": {"effective_coordination_number": 5.06, "oxygen_bond_angstrom": 2.072, "share_of_its_oxygens_on_Si": 0.1, "share_of_its_oxygens_on_Hf": 0.7}}, "Si_O_Si_bridges": 45, "oxygens_on_one_Si": 6, "O_O_bonds": 0}, "structure_from_the_learned_potentials": {"cell_angstrom": [10.5, 10.5, 29.0], "elements": "O O Si O O O O O O Si Si O Si Si Si O O O Si O O O Si O O O Si Si O O Si O O O Si O Si O O Si O O O O O Si O Si O Si Si O O Si Si Si O O O O O Si O O O O Si Si O O O O Hf O O Hf Hf O O Hf O O O Hf O O O O O O O O O Hf O O O Hf Hf O O Hf O Hf O O Hf O Hf O Hf O O O Hf O Hf Hf O O O O O Hf Hf O Hf Hf Hf Hf O O O O O O Hf O O O O Hf O O O O Nb Nb O O O O O Nb O O O O Nb O O O Sc Nb O O O Sc Nb O", "tags": "01111011100000101111101111100001011011100010001001100011011011101101010121122121111122211211222211222111122221212111122222112112111111221122222211111111111111111111111111", "positions_angstrom": [[4.499, 5.243, 7.841], [1.924, 2.456, 9.532], [4.407, 3.347, 11.863], [7.18, 0.082, 11.728], [1.861, 7.96, 10.784], [5.368, 9.921, 7.671], [2.897, 2.714, 11.925], [9.22, 0.58, 9.629], [9.255, 8.419, 8.916], [0.792, 3.009, 8.492], [7.914, 2.068, 6.217], [8.447, 5.785, 8.35], [2.76, 0.124, 5.477], [0.438, 2.083, 5.707], [8.424, 7.094, 9.341], [2.792, 8.955, 5.063], [8.984, 6.541, 16.259], [6.916, 7.644, 9.607], [0.037, 5.333, 13.328], [4.625, 4.166, 13.291], [0.921, 9.779, 9.219], [0.823, 3.657, 5.322], [5.895, 7.292, 10.816], [6.074, 1.159, 9.648], [8.984, 6.661, 10.807], [8.042, 2.426, 11.033], [1.844, 1.836, 11.045], [3.788, 9.513, 7.864], [1.086, 4.467, 7.773], [6.609, 2.054, 5.212], [2.963, 7.455, 5.894], [4.629, 6.718, 10.064], [4.731, 3.863, 5.587], [5.551, 2.204, 11.942], [4.063, 5.335, 9.445], [4.02, 1.155, 5.058], [2.026, 6.407, 11.221], [0.754, 5.602, 11.886], [5.553, 8.568, 11.767], [8.201, 5.135, 6.894], [9.337, 1.757, 5.464], [6.716, 5.608, 6.324], [0.927, 5.242, 17.592], [8.079, 3.522, 6.921], [2.84, 0.066, 7.096], [6.01, 0.874, 8.087], [4.615, 4.138, 10.436], [5.057, 2.26, 5.745], [9.622, 5.495, 6.123], [9.462, 1.992, 10.388], [6.713, 1.481, 11.089], [3.342, 8.028, 7.371], [1.396, 0.926, 5.017], [5.08, 5.308, 6.312], [2.136, 9.465, 10.234], [8.168, 6.732, 12.205], [7.493, 1.018, 7.408], [2.228, 0.261, 11.25], [3.023, 6.532, 12.517], [1.676, 6.366, 5.911], [2.498, 5.519, 9.927], [6.716, 9.339, 12.618], [9.902, 3.116, 9.311], [4.261, 6.503, 5.514], [3.542, 9.534, 9.454], [6.264, 9.948, 14.044], [0.707, 5.04, 6.26], [9.916, 9.616, 9.823], [0.707, 1.94, 7.289], [1.618, 8.959, 13.448], [5.08, 1.998, 7.358], [0.041, 3.834, 13.936], [9.099, 4.656, 22.444], [4.65, 8.913, 17.5], [10.317, 0.107, 19.07], [3.848, 2.069, 23.55], [7.348, 2.07, 23.552], [9.997, 9.377, 11.41], [5.597, 6.018, 23.925], [7.622, 1.773, 17.04], [5.024, 7.503, 19.661], [7.409, 8.202, 18.667], [9.912, 9.216, 15.175], [5.743, 7.118, 17.751], [0.344, 8.793, 22.168], [9.1, 3.214, 23.974], [3.847, 8.792, 22.165], [5.525, 4.588, 20.289], [7.571, 1.777, 19.15], [3.852, 6.07, 21.966], [3.237, 5.853, 15.181], [8.152, 3.2, 15.451], [7.342, 8.791, 22.167], [9.092, 9.905, 22.451], [7.346, 6.072, 21.966], [9.093, 0.77, 23.924], [1.958, 4.919, 20.19], [3.713, 5.926, 19.778], [5.595, 9.908, 22.454], [7.352, 3.542, 22.158], [2.097, 3.212, 23.968], [1.462, 1.08, 19.115], [5.662, 9.977, 20.183], [7.908, 4.833, 16.591], [7.24, 5.794, 18.537], [0.348, 6.073, 21.965], [5.6, 4.658, 22.443], [5.596, 0.773, 23.931], [0.344, 7.315, 23.554], [9.057, 3.998, 18.006], [3.846, 7.316, 23.554], [4.276, 5.774, 17.889], [9.092, 8.46, 23.979], [0.772, 6.343, 14.4], [0.477, 6.75, 16.412], [9.554, 1.373, 16.428], [8.233, 6.961, 20.046], [0.346, 2.069, 23.548], [2.095, 6.016, 23.921], [3.85, 3.54, 22.156], [2.096, 0.77, 23.921], [0.344, 0.821, 21.965], [7.738, 10.312, 17.508], [7.524, 10.206, 19.527], [7.342, 7.316, 23.555], [2.454, 7.614, 19.593], [0.578, 8.696, 19.452], [2.095, 9.904, 22.449], [3.822, 9.221, 19.37], [7.196, 3.817, 19.458], [3.957, 3.217, 16.115], [0.239, 1.919, 11.458], [2.114, 10.046, 20.386], [3.769, 1.12, 18.687], [3.853, 0.821, 21.967], [2.095, 8.459, 23.977], [1.154, 9.998, 16.187], [8.905, 4.771, 20.333], [7.343, 0.822, 21.968], [0.348, 3.542, 22.154], [5.593, 8.463, 23.983], [2.099, 4.656, 22.443], [9.096, 6.018, 23.923], [5.598, 3.216, 23.969], [10.094, 6.793, 19.413], [0.602, 2.871, 19.369], [2.612, 7.599, 14.07], [9.864, 2.126, 14.702], [5.658, 0.938, 16.358], [0.84, 0.885, 14.545], [1.932, 8.086, 15.92], [3.358, 10.485, 15.737], [6.082, 5.584, 15.825], [4.561, 4.695, 15.13], [8.965, 5.804, 13.248], [1.778, 1.511, 17.064], [9.005, 8.982, 20.389], [4.266, 8.35, 14.528], [3.712, 1.483, 16.882], [7.949, 8.254, 12.841], [2.021, 9.703, 18.071], [8.942, 1.085, 13.581], [8.538, 8.682, 16.58], [5.26, 9.548, 15.635], [6.653, 6.24, 11.835], [6.547, 3.476, 17.557], [6.574, 8.221, 16.081], [10.266, 9.958, 13.269], [0.213, 4.644, 19.238], [10.434, 8.465, 17.477]]}, "structure_after_r2SCAN": {"cell_angstrom": [10.5, 10.5, 29.0], "elements": "O O Si O O O O O O Si Si O Si Si Si O O O Si O O O Si O O O Si Si O O Si O O O Si O Si O O Si O O O O O Si O Si O Si Si O O Si Si Si O O O O O Si O O O O Si Si O O O O Hf O O Hf Hf O O Hf O O O Hf O O O O O O O O O Hf O O O Hf Hf O O Hf O Hf O O Hf O Hf O Hf O O O Hf O Hf Hf O O O O O Hf Hf O Hf Hf Hf Hf O O O O O O Hf O O O O Hf O O O O Nb Nb O O O O O Nb O O O O Nb O O O Sc Nb O O O Sc Nb O", "tags": "01111011100000101111101111100001011011100010001001100011011011101101010121122121111122211211222211222111122221212111122222112112111111221122222211111111111111111111111111", "positions_angstrom": [[4.499, 5.243, 7.841], [1.927, 2.42, 9.508], [4.407, 3.29, 11.917], [7.183, 0.018, 11.61], [1.809, 7.845, 10.612], [5.368, 9.921, 7.671], [2.918, 2.596, 11.91], [9.268, 0.602, 9.516], [9.186, 8.448, 8.754], [0.792, 3.009, 8.492], [7.914, 2.068, 6.217], [8.447, 5.785, 8.35], [2.76, 0.124, 5.477], [0.438, 2.083, 5.707], [8.403, 7.129, 9.268], [2.792, 8.955, 5.063], [9.069, 6.286, 16.01], [6.886, 7.639, 9.54], [0.027, 5.194, 13.138], [4.575, 4.056, 13.381], [0.927, 9.706, 9.069], [0.823, 3.657, 5.322], [5.884, 7.253, 10.754], [6.043, 1.191, 9.639], [9.002, 6.704, 10.713], [8.05, 2.386, 11.001], [1.842, 1.773, 11.008], [3.788, 9.513, 7.864], [1.086, 4.467, 7.773], [6.609, 2.054, 5.212], [2.963, 7.455, 5.894], [4.603, 6.674, 10.04], [4.731, 3.863, 5.587], [5.58, 2.166, 11.974], [4.077, 5.27, 9.442], [4.02, 1.155, 5.058], [1.979, 6.297, 11.067], [0.707, 5.46, 11.684], [5.564, 8.519, 11.715], [8.201, 5.135, 6.894], [9.337, 1.757, 5.464], [6.716, 5.608, 6.324], [1.052, 4.986, 17.316], [8.079, 3.522, 6.921], [2.84, 0.066, 7.096], [6.01, 0.874, 8.087], [4.612, 4.108, 10.493], [5.057, 2.26, 5.745], [9.622, 5.495, 6.123], [9.47, 1.979, 10.348], [6.714, 1.458, 11.075], [3.342, 8.028, 7.371], [1.396, 0.926, 5.017], [5.08, 5.308, 6.312], [2.085, 9.383, 10.152], [8.176, 6.674, 12.1], [7.493, 1.018, 7.408], [2.128, 0.172, 11.183], [2.991, 6.365, 12.347], [1.676, 6.366, 5.911], [2.493, 5.415, 9.799], [6.752, 9.284, 12.528], [9.905, 3.14, 9.307], [4.261, 6.503, 5.514], [3.533, 9.51, 9.45], [6.34, 9.905, 13.958], [0.707, 5.04, 6.26], [9.909, 9.612, 9.651], [0.707, 1.94, 7.289], [1.629, 8.756, 13.16], [5.08, 1.998, 7.358], [0.044, 3.7, 13.752], [9.192, 4.299, 22.134], [4.68, 8.621, 17.255], [10.348, -0.166, 18.806], [3.94, 1.712, 23.239], [7.44, 1.713, 23.241], [9.975, 9.304, 11.216], [5.69, 5.662, 23.614], [7.688, 1.493, 16.756], [5.088, 7.162, 19.356], [7.489, 7.917, 18.377], [9.912, 9.036, 14.935], [5.849, 6.854, 17.449], [0.436, 8.436, 21.858], [9.193, 2.857, 23.663], [3.94, 8.435, 21.855], [5.595, 4.256, 19.975], [7.659, 1.496, 18.85], [3.944, 5.713, 21.656], [3.187, 5.786, 15.095], [8.223, 2.92, 15.193], [7.435, 8.434, 21.856], [9.185, 9.548, 22.141], [7.438, 5.715, 21.656], [9.186, 0.413, 23.614], [2.073, 4.577, 19.882], [3.801, 5.588, 19.449], [5.688, 9.552, 22.144], [7.445, 3.185, 21.848], [2.189, 2.855, 23.657], [1.488, 0.802, 18.966], [5.759, 9.649, 19.879], [7.997, 4.573, 16.304], [7.321, 5.512, 18.273], [0.441, 5.716, 21.654], [5.693, 4.301, 22.132], [5.689, 0.416, 23.62], [0.437, 6.958, 23.244], [9.176, 3.763, 17.694], [3.939, 6.959, 23.244], [4.371, 5.434, 17.516], [9.184, 8.103, 23.668], [0.789, 6.19, 14.186], [0.56, 6.537, 16.195], [9.645, 1.093, 16.177], [8.311, 6.654, 19.752], [0.439, 1.712, 23.238], [2.188, 5.66, 23.61], [3.943, 3.184, 21.846], [2.189, 0.413, 23.611], [0.436, 0.464, 21.654], [7.775, 10.038, 17.207], [7.617, 9.918, 19.225], [7.435, 6.959, 23.245], [2.527, 7.279, 19.258], [0.64, 8.396, 19.184], [2.188, 9.547, 22.139], [3.883, 8.905, 19.116], [7.281, 3.521, 19.172], [3.858, 3.034, 16.061], [0.241, 1.897, 11.416], [2.166, 9.681, 20.119], [3.769, 0.833, 18.533], [3.946, 0.464, 21.657], [2.188, 8.102, 23.667], [1.068, 9.874, 16.057], [8.989, 4.466, 20.034], [7.436, 0.465, 21.657], [0.441, 3.185, 21.844], [5.686, 8.106, 23.673], [2.192, 4.299, 22.132], [9.189, 5.662, 23.612], [5.691, 2.859, 23.659], [10.172, 6.483, 19.109], [0.618, 2.593, 19.13], [2.631, 7.47, 13.883], [9.942, 1.937, 14.46], [5.638, 0.73, 16.225], [0.909, 0.691, 14.328], [1.897, 7.98, 15.67], [3.366, 10.3, 15.565], [6.177, 5.416, 15.647], [4.496, 4.598, 15.24], [8.96, 5.682, 13.091], [1.766, 1.278, 16.93], [9.094, 8.661, 20.092], [4.304, 8.244, 14.26], [3.709, 1.266, 16.74], [7.976, 8.19, 12.751], [2.043, 9.433, 17.842], [9.01, 0.908, 13.352], [8.558, 8.393, 16.263], [5.251, 9.371, 15.451], [6.667, 6.181, 11.727], [6.644, 3.221, 17.268], [6.584, 8.001, 15.811], [10.319, 9.778, 13.077], [0.296, 4.371, 18.933], [10.426, 8.227, 17.236]]}, "run_times": ["melt and quench of 2 cells with the learned potential PET-MAD, 64 runs (170 atoms): 2,147 to 6,907 s each on 4 vCPUs (AMD EPYC, Intel Xeon).", "r²SCAN relaxation, 126 runs (170 atoms): 148 to 974 s each on 16 vCPUs (AMD EPYC, Intel Xeon).", "HSE06 single point, 4 runs (170 atoms): 543 to 800 s each on 16 vCPUs (AMD EPYC, Intel Xeon)."]}